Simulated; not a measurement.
{"formula": "Pd2Se3S", "space_group": "C2/m", "property": "Bader charges", "method": {"name": "r²SCAN+rVV10, with Bader's analysis of the density", "program": "our DFT code", "known_error": "In our tests on over 100 crystals, our DFT code's and VASP's mean charges of an element differed by 0.01 e in the median, and by about 0.3 e at most, in perchlorates, where our DFT code's match a calculation with all the electrons."}, "notes": ["A Bader charge is not an oxidation state: in a salt it's usually smaller, and in an alloy it also counts how the atoms share the space.", "Our own script averages the atoms' charges, and gives any maximum of the density on a bond between two like atoms of a non-metal or metalloid to those atoms.", "Electrons between the atoms, as in an electride, count as an atom's unless the density has a maximum there."], "structure": {"cell": {"a": 11.681, "b": 3.704, "c": 11.647, "beta": 113.35}, "sites": [["Pd", "4i", 0.1215, 0, 0.3717], ["Pd", "4i", 0.3753, 0, 0.127], ["Se", "4i", 0.1123, 0, 0.723], ["Se", "4i", 0.1413, 0, 0.0249], ["Se", "4i", 0.3568, 0, 0.4754], ["S", "4i", 0.3996, 0, 0.771]], "relaxed_in": "r²SCAN+rVV10", "starting_structure": "a calculated one from the Alexandria database"}, "values": {"mean_charges_e": {"Pd": 0.34, "Se": -0.11, "S": -0.37}, "mean_basin_volumes_Å3": {"Pd": 15.4, "Se": 21.6, "S": 20.1}}, "ground_state": {"method": "r²SCAN+rVV10", "program": "our DFT code", "energy_above_hull_meV_per_atom": 29, "magnetic_order": "none"}, "run_times": {"this_property": ["Our DFT code, r²SCAN+rVV10 single point with Bader charges (12 atoms, 432 k-points): 23 s on 16 vCPUs (AMD EPYC)."]}}